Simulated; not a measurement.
{"formula": "KLiMgBr4", "space_group": "P2_1/m", "property": "refractive index and optical absorption", "method": {"name": "r²SCAN+rVV10 by independent particles, moved to HSE06's gap, without excitons, local fields, phonons or spin–orbit coupling", "program": "dft", "known_error": "In our tests on 54 crystals with direct gaps over 1.2 eV, it missed the refractive index measured below the gap by 3% on average, while Abbe numbers were about a quarter too high, and absorption near the edge was often only half the measured."}, "notes": ["The onsets rest on HSE06's gap, which is too narrow in such halides, and leave out excitons, which lower a real edge and so take back part of that error. In our tests on five, that gap lay from 1.5 eV under the measured edge of absorption to 0.3 above it.", "The remaining notes are on the crystal's structure and ground state.", "The gap of a halide in r²SCAN+rVV10 is typically 25 to 35% too narrow, by our tests."], "structure": {"cell": {"a": 6.566, "b": 7.486, "c": 8.577, "beta": 102.19}, "sites": [["K", "2e", 0.2121, 0.25, 0.0697], ["Li", "2e", 0.2995, 0.25, 0.6593], ["Mg", "2e", 0.7958, 0.25, 0.6587], ["Br", "2e", 0.4895, 0.25, 0.4328], ["Br", "2e", 0.6164, 0.25, 0.8923], ["Br", "4f", 0.0585, 0.0037, 0.7258]], "relaxed_in": "r²SCAN+rVV10", "starting_structure": "a calculated one from the Alexandria database"}, "values": {"refractive_index_at_long_wavelengths": 1.7, "electronic_permittivity": 2.9, "refractive_index_at_589_nm": 1.73, "refractive_index_at_589_nm_by_polarisation": {"along b": 1.72, "at 16° from c": 1.73, "at 28° from a": 1.74}, "birefringence_at_long_wavelengths": 0.02, "birefringence_at_589_nm": 0.021, "abbe_number": 37, "onset_of_direct_absorption_at_1_per_μm_eV": 5.35, "onset_above_band_gap_eV": 0.16, "onset_of_direct_absorption_at_10_per_μm_eV": 6.29, "direct_absorption_at_589_nm_per_μm": 0, "efficiency_of_an_ideal_solar_cell_0.5_μm_thick_by_direct_absorption_percent": 0.0}, "ground_state": {"method": "r²SCAN+rVV10", "program": "dft", "energy_above_hull_meV_per_atom": 78, "magnetic_order": "none"}, "notes_on_the_results": {"notes": ["Every transition is moved up by 0.56 eV, which makes the least direct gap 5.21 eV, as in HSE06. That is also its band gap, to within 0.02 eV.", "The transition across r²SCAN+rVV10's least direct gap, at Γ, is allowed: its Kane energy 2|p|²/m is 1.99 eV, as a mean over polarisations.", "Some polarisation reaches 1 per μm at 5.23 eV, and at 5.80 eV all of them do, a spread of 0.57 eV. The first polarisation lies along b and the last at 9° from a, 90° apart.", "Up to 12 eV, the mean ε₂, smoothed by 0.1 eV, has a peak of 4.9 at 10.0 eV."]}, "run_times": {"this_property": ["HSE06 single point with band energies (14 atoms, 18 k-points, bands at 6 k-points): 22 s on 16 vCPUs (Intel Xeon).", "r²SCAN+rVV10 single point with independent-particle optics (14 atoms, 40 k-points, 123 bands, k·p interpolation between the k-points): 1.9 min on 4 vCPUs (Intel Xeon).", "r²SCAN+rVV10 single point with independent-particle optics (14 atoms, 40 k-points, 1 k-point for the optics, 40 empty bands): 47 s on 4 vCPUs (Intel Xeon).", "Together these used 17 vCPU-minutes."]}}